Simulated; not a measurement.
{"formula": "Sr2SeS", "space_group": "R3m", "property": "electric field gradients and quadrupole couplings", "method": {"name": "r²SCAN+rVV10", "program": "dft", "known_error": "In our tests on 74 crystals, 83 quadrupole couplings of various elements lay typically 10% from the measured ones, and within 25% four times in five, though small ones can be far off."}, "notes": ["The gradients are for atoms at rest. Vzz is the tensor's principal value of largest size. A coupling is the size of eQVzz/h, for the isotope's tabulated quadrupole moment Q (Stone, IAEA, INDC(NDS)-0833, 2021). A site's number counts its element's sites in the structure's order.", "The remaining notes are on the crystal's structure and ground state.", "The gap in r²SCAN+rVV10 is typically 20 to 30% too narrow, by our tests."], "caution": "The crystal's structure or ground state is in some doubt; see the notes after the results.", "values": {"sites": {"Sr1": {"Vzz_1e21_V_per_m2": -0.65, "asymmetry": 0.0, "isotope": "87Sr", "quadrupole_coupling_size_MHz": 4.81, "highest_NQR_line_MHz": 0.802}, "Sr2": {"Vzz_1e21_V_per_m2": -3.5, "asymmetry": 0.0, "isotope": "87Sr", "quadrupole_coupling_size_MHz": 25.8, "highest_NQR_line_MHz": 4.3}, "Se": {"Vzz_1e21_V_per_m2": 1.35, "asymmetry": 0.0}, "S": {"Vzz_1e21_V_per_m2": -0.95, "asymmetry": 0.0, "Vzz_axis": "along c", "isotope": "33S", "quadrupole_coupling_size_MHz": 1.6, "highest_NQR_line_MHz": 0.801}}}, "structure": {"cell": {"a": 4.248, "c": 22.243}, "sites": [["Sr", "3a", 0, 0, 0], ["Sr", "3a", 0, 0, 0.1742], ["Se", "3a", 0, 0, 0.4191], ["S", "3a", 0, 0, 0.5884]], "relaxed_in": "r²SCAN+rVV10", "starting_structure": "a calculated one from the Alexandria database"}, "ground_state": {"method": "r²SCAN+rVV10", "program": "dft", "energy_above_hull_meV_per_atom": 101, "magnetic_order": "none"}, "notes_on_the_results": {"notes": ["By Löwdin's projections, S's p orbital along the axis of Vzz holds 1.62 electrons, and the two across it 1.61 each on average. These counts move charge from anions to cations, so they compare only between sites with like neighbours, and to about 0.03 electron. In our tests an imbalance of under 0.2 electron followed the gradient poorly.", "The remaining notes are on the crystal's structure and ground state.", "Another structure of this formula, one from the Materials Project in space group R-3m, lies 95 meV per atom below the crystal."]}, "run_times": {"this_property": ["r²SCAN+rVV10 single point with electric field gradients (4 atoms, 392 k-points): 12 s on 4 vCPUs (Intel Xeon).", "r²SCAN+rVV10 single point (4 atoms, 392 k-points): 19 s on 4 vCPUs (Intel Xeon).", "Together these used 2.1 vCPU-minutes."]}}